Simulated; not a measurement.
{"formula": "RbAgPuSe2S", "space_group": "P2_1/m", "property": "magnetic ground state among collinear orders", "method": {"name": "r²SCAN+rVV10", "program": "dft", "known_error": "On compounds of Ce, Yb and the actinides in our tests, it told rightly whether a magnet has a net moment or is an antiferromagnet in 29 of 41, and gave moments to 30 of 43 that have no magnetic order."}, "notes": ["The moments are spins alone, and a site's is that within a sphere whose radius is about 0.4 of its atom's shortest bond.", "A label such as Se1 counts that element's sites, in the structure's order.", "The values with spin–orbit coupling rest on a further run, with no atom moved and the spins started along c. All the others leave it out. A small change in an actinide's spin doesn't show that the coupling matters little.", "A partly filled 5f shell has several states in r²SCAN, and a calculation can end in one that is up to 0.1 eV per atom above the lowest, with another gap and another ranking of the magnetic orders.", "The moments on plutonium are the spins alone, without the orbital moment, which opposes the spin and is usually as large or larger. The real moments on plutonium, and their order, may be quite different, or they may vanish. With five 5f electrons plutonium's real moment is about 1 μB at most, and with six it is zero, so a larger spin here doesn't mean a larger real moment.", "r²SCAN puts the filled 5f levels of plutonium too high and the empty ones too low, which can close a gap.", "The ground state's band edges weren't searched for again with spin–orbit coupling, so its gap with that may be too wide. The ground state's two gaps alone don't show whether spin–orbit coupling has inverted the bands.", "r²SCAN+rVV10 can give a metal moments that are too large, or that the real one lacks, and can choose the wrong order."], "caution": "Some of these results are doubtful; see the notes after them.", "structure": {"cell": {"a": 8.557, "b": 4.203, "c": 9.859, "beta": 108.19}, "sites": [["Rb", "2e", 0.2629, 0.25, 0.234], ["Ag", "2e", 0.4242, 0.25, 0.9031], ["Pu", "2e", 0.8225, 0.25, 0.3515], ["Se", "2e", 0.3916, 0.25, 0.6283], ["Se", "2e", 0.7532, 0.25, 0.0555], ["S", "2e", 0.9673, 0.25, 0.6393]], "relaxed_in": "r²SCAN+rVV10", "starting_structure": "a calculated one from the Open Quantum Materials Database"}, "values": {"magnetic_order": "antiferromagnetic", "kind_of_order_is_decided_in_this_method": false, "net_moment_μB_per_formula_unit": 0.0, "site_moments_μB": {"Ag": [0.04, -0.04], "Pu": [4.17, -4.17], "Se1": [0.09, -0.09], "Se2": [0.12, -0.12], "S": [0.11, -0.11]}, "with_spin_orbit": {"sizes_of_spin_moments_μB": {"Pu": 3.95}}, "without_it_on_the_same_k_points": {"sizes_of_spin_moments_μB": {"Pu": 4.17}}, "list_of_orders": [{"order": "the ground state's order (spins opposed in none of the Pu–Pu pairs at 4.08 Å, all at 7.32 Å and none at 7.68 Å)", "energy_meV_per_magnetic_atom": -0.7}, {"order": "parallel spins", "energy_meV_per_magnetic_atom": 0}, {"order": "spins opposed in none of the Pu–Pu pairs at 4.08 Å, all at 7.32 Å and all at 7.68 Å", "energy_meV_per_magnetic_atom": 0.9}, {"order": "spins opposed in none of the Pu–Pu pairs at 4.08 Å, none at 7.32 Å and all at 7.68 Å", "energy_meV_per_magnetic_atom": 1.2}, {"order": "spins opposed in all of the Pu–Pu pairs at 4.08 Å, all at 7.32 Å and none at 7.68 Å", "energy_meV_per_magnetic_atom": 22}]}, "ground_state": {"method": "r²SCAN+rVV10", "program": "dft", "energy_above_hull_meV_per_atom": 17}, "notes_on_the_results": {"notes": ["By their coarse meshes of k-points, the list's energies can be several meV off.", "The magnetic order is undecided, since the lowest states are too close to rank with confidence. One of them has a net moment of 4.0 μB per formula unit, and the values are for another. Spins are parallel out to 7.21 Å, and opposed in all of the Pu–Pu pairs at 7.32 Å and in none at 7.68 Å. The spins form alternating (1 0 −1) layers, 7.4 Å apart.", "This is the lowest state found from ten collinear starts. The list's distances and energies, per Pu, are from rougher runs with fewer k-points, on the structure relaxed from parallel spins. With the full k-points, and relaxed only where that promised a gain, this state lies 0.6 meV per Pu below parallel spins. Relaxing this order promised next to no gain, so its structure is the one to which the parallel start relaxed. The list leaves out further states, from +8.8 up."]}}